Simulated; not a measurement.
{"formula": "CrCoNi", "space_group": "Imm2", "property": "relaxed structure and formation energy", "method": {"name": "r²SCAN", "program": "dft", "known_error": "On magnetic metals in our tests, it missed measured formation enthalpies by 0.08 eV per atom and volumes by 2% on average. Its competing phases and elements may have used any of our builds. Put on one zero, their energies agreed within 0.13 meV per atom in nine of ten, but about one magnetic run in fifty ended in another state."}, "notes": ["A learned potential took the relaxation's first steps, and DFT finished it. No distortion of lower symmetry was looked for, except any that an order of spins or orbitals brings, so the crystal may be unstable against one.", "The hull is built from a list of measured and predicted phases of these elements, in the same method. Most of those were relaxed by a learned potential and then loosely by DFT, which in a few left the potential's cell as it was.", "In our tests the cohesive energies of 22 transition metals missed by 0.4 eV per atom on average, and a compound carries its elements' errors in proportion.", "The states at the Fermi level are averaged over about 0.1 eV.", "The formation energy is relative to antiferromagnetic bcc Cr, ferromagnetic fcc Co (lower in r²SCAN than its usual form) and ferromagnetic fcc Ni.", "Our list of phases has no other structure of this formula, so none was compared.", "r²SCAN puts the magnetic metals Cr, Fe and Co too low in energy beside many of their compounds, so one that has been made can seem unstable, most of all where that element is among its competing phases. In our tests, the formation energies of CoSb, Co₂P, Zr₂Co, HfCo₂, FeGe, FeSi and Cr₃Si lay about 0.1 to 0.2 eV per atom above measured ones, but those of Pt's alloys with Cr or Fe (CrPt₃, FePt, FePt₃ and Fe₃Pt) lay about as far below.", "r²SCAN can give a metal moments that are too large, or that the real one lacks, and can choose the wrong order."], "caution": "Some of these results are doubtful; see the notes after them.", "structure": {"cell": {"a": 2.568, "b": 3.447, "c": 7.654}, "sites": [["Cr", "2a", 0, 0, 0], ["Co", "2a", 0, 0, 0.3267], ["Ni", "2a", 0, 0, 0.6674]], "relaxed_in": "r²SCAN", "before_relaxation": {"source": "a calculated one from the Alexandria database", "space_group": "Imm2", "cell": {"a": 2.468, "b": 3.523, "c": 7.461}, "sites": [["Cr", "2a", 0, 0, 0], ["Co", "2a", 0, 0, 0.338], ["Ni", "2a", 0, 0, 0.6702]]}}, "values": {"formation_energy_eV_per_atom": 0.142, "energy_above_hull_meV_per_atom": 158, "cohesive_energy_eV_per_atom": 4.15, "band_gap_eV": 0.0, "states_at_fermi_level_per_eV_per_atom": 0.81, "unenhanced_sommerfeld_coefficient_mJ_per_K2_per_mol_of_atoms": 1.91, "density_g_per_cm3": 8.32, "volume_Å3_per_atom": 11.29, "magnetic_order": "antiferromagnetic", "kind_of_order_is_decided_in_this_method": true, "net_moment_μB_per_formula_unit": 0.0, "dimensions_of_bonding": 3, "is_polar": true, "nearest_neighbours_Å": {"Co–Ni": 2.47, "Cr–Co": 2.5}, "neighbours": {"Cr": "5 Co (1 at 2.50 and 4 at 2.53 Å), 5 Ni (4 at 2.50 and 1 at 2.55 Å) and 2 Cr at 2.57 Å [cuboctahedron]", "Co": "5 Ni (4 at 2.47 and 1 at 2.61 Å), 5 Cr (1 at 2.50 and 4 at 2.53 Å) and 2 Co at 2.57 Å [cuboctahedron]", "Ni": "5 Co (4 at 2.47 and 1 at 2.61 Å), 5 Cr (4 at 2.50 and 1 at 2.55 Å) and 2 Ni at 2.57 Å [cuboctahedron]"}, "lowest_mixture_of_other_formulas": [{"formula": "CoNi", "space_group": "Pmma", "share_of_atoms": 0.667, "formation_energy_eV_per_atom": -0.024, "structure_is_from": "our own calculations"}, {"formula": "Cr", "share_of_atoms": 0.333}], "energy_above_that_mixture_meV_per_atom": 158}, "measured": ["Measured on CrCoNi (fcc, Fm-3m): density 8.295 g/cm³ (polycrystal)."], "notes_on_the_results": {"notes": ["In its magnetic order, a distortion strains the crystal by up to 0.5% and shifts atoms by up to 0.04 Å, which is averaged out in the structure that is given."]}, "run_times": {"relaxation_and_ground_state": ["The learned potential PET-OMat, first guess at the structure, which DFT may not use (3 atoms): 9 s on 4 vCPUs (AMD EPYC).", "r²SCAN single point, 3 runs (3 atoms, spin-polarised): from 44 s (243 k-points) to 3.5 min (1,600 k-points, light settings) on 4 vCPUs (AMD EPYC), summing to 7.1 min.", "r²SCAN relaxation (3 atoms, 1,125 k-points, spin-polarised, 7 steps): 33 s on 4 vCPUs (AMD EPYC).", "r²SCAN relaxation, 6 runs (spin-polarised): from 15 s (6 atoms, 525 k-points, 4 steps) to 42 s (12 atoms, 288 k-points, 10 steps) on 16 vCPUs (AMD EPYC), summing to 3.0 min.", "r²SCAN single point, 21 runs (light settings): from 10 s (3 atoms, 1,536 k-points) to 56 s (6 atoms, 800 k-points, spin-polarised) on 4 vCPUs (AMD EPYC), summing to 9.7 min.", "r²SCAN single point, 13 runs (spin-polarised): from 12 s (6 atoms, 800 k-points, light settings) to 80 s (12 atoms, 1,920 k-points) on 16 vCPUs (AMD EPYC), summing to 6.3 min.", "r²SCAN single point with band energies, 2 runs (6 atoms, 3,840 k-points, spin-polarised): 54 s (bands at 436 k-points) and 56 s (bands at 437 k-points) on 16 vCPUs (AMD EPYC).", "Together these used 4.1 vCPU-hours."]}}